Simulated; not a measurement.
{"formula": "Sr3Ni4In4", "space_group": "I-43m", "property": "optical response and colour of a metal", "method": {"name": "r²SCAN", "program": "dft", "known_error": "In our tests on 21 metals, its reflectance near 633 nm missed the measured one by 4 percentage points in the median, but by 19 to 28 in copper, TiN and AuAl₂, and in an earlier test by 38 in VN."}, "notes": ["The spectrum is that of independent particles, without local fields or spin–orbit coupling. The free electrons' damping isn't calculated, but taken as 0.1 eV. The transitions between bands are smeared by 0.1 eV, and their lifetimes, which would smooth peaks and dips, are left out.", "A reflectance is a flat surface's at normal incidence, and the colour is that of its mirror reflection in daylight. They and ε are means over polarisations. The film is free-standing and has that mean ε, and the sunlight is AM1.5G. The sphere is far smaller than the wavelength, and a value for a range is a mean over photon energy.", "The lowest plasmon is taken as the first energy at which ε₁ rises through zero with an ε₂ under 2, or under 5 if that zero is sharp. The strongest peak of energy loss can lie far higher. Over 8 eV ε₁ often grazes zero, so the plasmon can be many eV wide, and another zero could have counted. Its energy hasn't been tested against measurement."], "structure": {"cell": {"a": 7.915}, "sites": [["Sr", "6b", 0, 0.5, 0.5], ["Ni", "8c", 0.1117, 0.1117, 0.1117], ["In", "8c", 0.298, 0.298, 0.298]], "relaxed_in": "r²SCAN", "starting_structure": "a calculated one, made by putting other elements into a structure from the Materials Project or the Crystallography Open Database and relaxing it with the learned potential PET-OMat"}, "values": {"unscreened_plasma_energy_of_free_electrons_eV": 2.65, "lowest_plasmon_eV": 11.4, "interband_onset_eV": null, "reflectance_percent": {"450 nm": 46, "550 nm": 54, "633 nm": 54, "650 nm": 54}, "permittivity_at_633_nm": {"ε1": -3.2, "ε2": 15}, "interband_ε2": {"0.5 eV": 121, "0.75 eV": 53, "1 eV": 23, "1.25 eV": 17, "1.5 eV": 16, "2 eV": 15, "3 eV": 8.5, "5 eV": 4.6}, "plasmonic_quality_−ε1/ε2_at_633_nm": 0.21, "colour_CIELAB": {"L*": 78, "a*": -2, "b*": 7, "C*": 7}, "sunlight_absorbed_by_an_opaque_piece_percent": 42, "daylight_through_a_10_nm_film_percent": 33, "absorption_of_a_small_sphere_in_water_um2_per_um3": {"400 to 700 nm": 24, "700 to 1350 nm": 7.7}, "mean_interband_ε2_from_800_to_2500_nm": 39}, "ground_state": {"method": "r²SCAN", "program": "dft", "energy_above_hull_meV_per_atom": 43, "magnetic_order": "none"}, "notes_on_the_results": {"notes": ["The mean ε₁ first rises through zero at 0.26 eV, but with an ε₂ of 149 that is too damped to count as a plasmon. The lowest zero that is sharp, or has little loss, is the plasmon at 11.40 eV.", "The mean ε₂ of the transitions between bands is already over 1 at 0.3 eV, the lowest energy that is looked at, so no onset is given. A clear window, in which it stays under 1 just above the plasmon, is looked for only where the plasmon lies under 5 eV.", "The absorption of a small sphere of it in water has no strong, clear peak between 0.5 and 5 eV, but rises to 102 μm² per μm³ by 5 eV. The sphere's plasmon needs ε₁ near −3.5 and a small ε₂."]}, "run_times": {"this_property": ["r²SCAN single point with independent-particle optics (11 atoms, 7×7×7 k-mesh, 183 bands, k·p interpolation between the k-points): 81 s on 4 vCPUs (AMD EPYC)."]}}